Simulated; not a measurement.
{"formula": "Ba2Re6S11", "space_group": "R-3c", "property": "refractive index and optical absorption", "method": {"name": "r²SCAN by independent particles, moved to HSE06's gap, without excitons, local fields, phonons or spin–orbit coupling", "program": "dft", "known_error": "In our tests on 54 crystals with direct gaps over 1.2 eV, it missed the refractive index measured below the gap by 3% on average, while Abbe numbers were about a quarter too high, and absorption near the edge was often only half the measured."}, "notes": ["If p, d or f levels of Re form a band edge, spin–orbit coupling mixes them, which can brighten a weak or forbidden transition, though not one that parity forbids, and can shrink the spread between polarisations.", "The onsets share the error of HSE06's gap. In our tests on 150 semiconductors to which it gave 1 to 4 eV, HSE06 missed the measured gap by 0.3 eV on average, and was up to about 1 eV too narrow in ionic ones.", "Coordinates of k are in the reciprocal axes of the conventional cell.", "The remaining notes are on the crystal's structure and ground state.", "The gap in r²SCAN is typically 20 to 30% too narrow, by our tests.", "With spin–orbit coupling a gap in r²SCAN is usually too narrow, so it needn't be nearer the real one than the gap without."], "caution": "Some of these results are doubtful; see the notes after them.", "values": {"refractive_index_at_long_wavelengths": 3.1, "electronic_permittivity": 9.59, "refractive_index_at_589_nm": 3.59, "refractive_index_at_589_nm_by_polarisation": {"across c": 3.44, "along c": 3.89}, "birefringence_at_long_wavelengths": 0.174, "birefringence_at_589_nm": 0.453, "abbe_number": null, "onset_of_direct_absorption_at_1_per_μm_eV": 2.15, "onset_above_band_gap_eV": 0.09, "onset_of_direct_absorption_at_10_per_μm_eV": 2.59, "direct_absorption_at_589_nm_per_μm": 0, "efficiency_of_an_ideal_solar_cell_0.5_μm_thick_by_direct_absorption_percent": 18.1}, "structure": {"cell": {"a": 9.247, "c": 32.119}, "sites": [["Ba", "12c", 0, 0, 0.1884], ["Re", "36f", 0.0216, 0.1721, 0.4664], ["S", "12c", 0, 0, 0.0908], ["S", "18e", 0.7315, 0, 0.25], ["S", "36f", 0.0133, 0.3872, 0.1968]], "relaxed_in": "r²SCAN", "starting_structure": "a measured one from the Crystallography Open Database"}, "ground_state": {"method": "r²SCAN", "program": "dft", "energy_above_hull_meV_per_atom": 0, "magnetic_order": "none"}, "notes_on_the_results": {"notes": ["Every transition is moved up by 0.51 eV, which makes the least direct gap 2.14 eV, as in HSE06. The band gap in HSE06 is 2.06 eV, and without phonons nothing is absorbed between the two.", "The transition across r²SCAN's least direct gap, at a point near k = (0.06, 0.11, 0.11), is weak: its Kane energy 2|p|²/m is 0.15 eV, as a mean over polarisations (0.00 across c and 0.46 along c). The first transition at that point whose mean Kane energy is 1 eV or more lies 0.85 eV higher.", "Some polarisation reaches 1 per μm at 2.14 eV, and at 2.27 eV all of them do, a spread of 0.12 eV. By axis, it is first reached at 2.27 eV across c and 2.14 eV along c.", "Up to 9 eV, the mean ε₂, smoothed by 0.1 eV, has a peak of 13 at 3.9 eV.", "The mean index rises by 0.4330 from 656 to 486 nm, for an Abbe number of 6.0, which doesn't count, since the crystal absorbs at or near those wavelengths.", "Sunlight (AM1.5G) offers 13.3 mA/cm² above the band gap of 2.06 eV, of which a film 500 nm thick on a mirror, with no reflection at its front, absorbs 11.2 by direct transitions. With only the radiative loss of a perfect absorber with that gap, a film's efficiency would be 18.1%.", "Spin–orbit coupling, which is left out, narrows the least direct gap by 0.17 eV, and may move the onsets by as much. The absorption at 589 nm could then be much stronger.", "The remaining notes are on the crystal's structure and ground state.", "The ground state's band edges weren't searched for again with spin–orbit coupling, so its gap with that may be too wide."]}, "run_times": {"this_property": ["HSE06 single point with band energies (38 atoms, 16 k-points, bands at 5 k-points): 61 s on 32 vCPUs (AMD EPYC).", "r²SCAN single point with independent-particle optics (38 atoms, 25 k-points, 406 bands, k·p interpolation between the k-points): 3.7 min on 4 vCPUs (AMD EPYC).", "r²SCAN single point with independent-particle optics (38 atoms, 25 k-points, 1 k-point for the optics, 141 empty bands): 55 s on 4 vCPUs (AMD EPYC).", "Together these used 51 vCPU-minutes."]}}